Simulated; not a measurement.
{"formula": "GaGeSe", "space_group": "R-3m", "property": "infrared spectrum", "method": {"name": "r²SCAN+rVV10, from the harmonic vibrations at Γ and the Born charges, with the response to a field in r²SCAN", "program": "dft", "known_error": "In our tests of r²SCAN on 200 measured infrared and Raman lines of 41 crystals, half of the frequencies were within 1.6% and nine in ten within 7%, soft ones worst, but no intensity was compared with a measurement."}, "notes": ["By symmetry, the optical modes are 3A1g + 3Eg, seen in Raman spectra alone; and 2A2u + 2Eu, seen in infrared spectra alone.", "Only a few kinds of bond are examined in naming a mode's motion, so it may also stretch others.", "The lines are at their harmonic, transverse frequencies. Stability away from Γ wasn't calculated. Intensities are areas, averaged over directions and for a mole of the formula as it's written. A relative one has the largest as 100, and is null where symmetry forbids the line. Brackets give the direction of the field that is absorbed. Only the main shares of the kinetic energy are given."], "caution": "The crystal's structure or ground state is in some doubt; see the notes after the results.", "values": {"infrared_active_lines": 4, "strongest_line_cm-1": 199, "its_intensity_km_per_mol": 316, "total_intensity_km_per_mol": 352, "highest_polar_longitudinal_frequency_cm-1": 286, "lines": [{"frequency_cm-1": 49, "symmetry": "Eg", "relative_intensity": null, "raman_active": true, "kinetic_energy": "Se 52%, Ga 47%"}, {"frequency_cm-1": 63, "symmetry": "Eu (⊥ c)", "relative_intensity": 0, "raman_active": false, "kinetic_energy": "Ge 67%, Se 17%, Ga 16%"}, {"frequency_cm-1": 98, "symmetry": "A1g", "relative_intensity": null, "raman_active": true, "kinetic_energy": "Se 67%, Ga 29%"}, {"frequency_cm-1": 164, "symmetry": "A2u (∥ c)", "relative_intensity": 1, "raman_active": false, "kinetic_energy": "Se 53%, Ge 47%"}, {"frequency_cm-1": 199, "symmetry": "Eg", "relative_intensity": null, "raman_active": true, "kinetic_energy": "Ga 53%, Se 47%"}, {"frequency_cm-1": 199, "symmetry": "Eu (⊥ c)", "relative_intensity": 100, "raman_active": false, "kinetic_energy": "Ga 53%, Se 47%"}, {"frequency_cm-1": 234, "symmetry": "A1g", "relative_intensity": null, "raman_active": true, "kinetic_energy": "Ge 36%, Ga 35%, Se 29%"}, {"frequency_cm-1": 281, "symmetry": "A2u (∥ c)", "relative_intensity": 10, "raman_active": false, "kinetic_energy": "Ga 68%, Ge 20%", "motion": "stretches Ga–Ge"}, {"frequency_cm-1": 307, "symmetry": "Eg", "relative_intensity": null, "raman_active": true, "kinetic_energy": "Ge 100%", "motion": "stretches Ge–Ge"}, {"frequency_cm-1": 308, "symmetry": "A1g", "relative_intensity": null, "raman_active": true, "kinetic_energy": "Ge 60%, Ga 35%", "motion": "stretches Ga–Ge"}]}, "structure": {"cell": {"a": 3.865, "c": 33.489}, "sites": [["Ga", "6c", 0, 0, 0.2519], ["Ge", "6c", 0, 0, 0.1796], ["Se", "6c", 0, 0, 0.382]], "relaxed_in": "r²SCAN+rVV10", "starting_structure": "a calculated one, made by putting other elements into a structure from the Materials Project or the Crystallography Open Database and relaxing it with the learned potential PET-OMat"}, "ground_state": {"method": "r²SCAN+rVV10", "program": "dft", "energy_above_hull_meV_per_atom": 8, "magnetic_order": "none"}, "notes_on_the_results": {"notes": ["The Born charges, as means over directions and each element's atoms, are 2.05 for Ga, −0.07 for Ge and −1.97 for Se. A line's dipole needn't follow from the mean Born charges, since their principal values run from 1.27 to 2.43 for Ga and from −2.47 to −0.98 for Se.", "The remaining notes are on the crystal's structure and ground state.", "At its size, the gap in r²SCAN+rVV10 is typically 20 to 40% too narrow, by our tests, and can be under half the real one."]}, "run_times": {"this_property": ["r²SCAN+rVV10 finite-difference Γ-point phonons with their ground state (6 atoms, 338 k-points): 27 s on 16 vCPUs (AMD EPYC).", "r²SCAN DFPT permittivity and Born charges with their ground state (6 atoms, 338 k-points, further k-points of its own for the field's response): 2.3 min on 4 vCPUs (Intel Xeon Platinum 8488C).", "Together these used 16 vCPU-minutes."]}}